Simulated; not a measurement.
{"formula": "SrNi3Ge2", "space_group": "C2/m", "property": "relaxed structure and formation energy", "method": {"name": "r²SCAN", "program": "dft", "known_error": "On alloys and other crystals with few anions or none in our tests, it missed measured formation enthalpies by 0.05 eV per atom and volumes by 1.5% on average. Its competing phases and elements may have used any of our builds. Put on one zero, their energies agreed within 0.13 meV per atom in nine of ten, but about one magnetic run in fifty ended in another state."}, "notes": ["A learned potential took the relaxation's first steps, and DFT finished it. No distortion of lower symmetry was looked for, except any that an order of spins or orbitals brings, so the crystal may be unstable against one.", "The hull is built from a list of measured and predicted phases of these elements, in the same method. Most of those were relaxed by a learned potential and then loosely by DFT, which in a few left the potential's cell as it was.", "In our tests the cohesive energies of 22 transition metals missed by 0.4 eV per atom on average, and a compound carries its elements' errors in proportion.", "The states at the Fermi level are averaged over about 0.1 eV.", "A label such as Ni1 counts that element's sites, in the structure's order.", "The formation energy is relative to fcc Sr (ferromagnetic in r²SCAN, unlike the real metal; the moments lower that metal by about 8 meV per Sr atom), ferromagnetic fcc Ni and diamond Ge."], "values": {"formation_energy_eV_per_atom": -0.407, "energy_above_hull_meV_per_atom": 52, "cohesive_energy_eV_per_atom": 4.33, "band_gap_eV": 0.0, "states_at_fermi_level_per_eV_per_atom": 0.68, "unenhanced_sommerfeld_coefficient_mJ_per_K2_per_mol_of_atoms": 1.59, "density_g_per_cm3": 6.86, "volume_Å3_per_atom": 16.49, "magnetic_order": "none", "dimensions_of_bonding": 3, "is_polar": false, "nearest_neighbours_Å": {"Ni–Ge": 2.31, "Sr–Ge": 3.19}, "neighbours": {"Sr": "7 Ge at 3.19 to 3.28 Å, 8 Ni at 3.24 to 3.67 Å and 4 Sr (2 at 3.91 and 2 at 3.98 Å)", "Ni1": "3 Ge at 2.31 Å, 7 Ni at 2.46 to 2.86 Å and 2 Sr at 3.35 and 3.38 Å [1 more Ge at 3.23 Å]", "Ni2": "4 Ge (1 at 2.37, 1 at 2.38 and 2 at 2.47 Å), 5 Ni (1 at 2.46, 2 at 2.69 and 2 at 2.86 Å) and 3 Sr (2 at 3.24 and 1 at 3.44 Å)", "Ni3": "3 Ge (1 at 2.33 and 2 at 2.44 Å), 6 Ni at 2.46 to 2.64 Å and 3 Sr (2 at 3.49 and 1 at 3.67 Å) [1 more Ge at 2.97 Å]", "Ge1": "6 Ni at 2.31 to 2.47 Å and 3 Sr (2 at 3.19 and 1 at 3.28 Å) [1 more Ni at 3.23 Å]", "Ge2": "4 Ni (2 at 2.31, 1 at 2.33 and 1 at 2.38 Å), 1 Ge at 2.72 Å and 4 Sr (2 at 3.20 and 2 at 3.22 Å) [1 more Ni at 2.97 Å]"}, "lowest_mixture_of_other_formulas": [{"formula": "SrNi5Ge3", "space_group": "Cmcm", "share_of_atoms": 0.75, "formation_energy_eV_per_atom": -0.428, "structure_is_from": "Alexandria"}, {"formula": "SrNiGe", "space_group": "Pnma", "share_of_atoms": 0.25, "formation_energy_eV_per_atom": -0.551, "structure_is_from": "the Materials Project"}], "energy_above_that_mixture_meV_per_atom": 52}, "structure": {"cell": {"a": 15.102, "b": 3.913, "c": 7.318, "beta": 113.74}, "sites": [["Sr", "4i", 0.1528, 0, 0.0683], ["Ni", "4i", 0.0357, 0, 0.3759], ["Ni", "4i", 0.3169, 0, 0.5584], ["Ni", "4i", 0.4155, 0, 0.3608], ["Ge", "4i", 0.1824, 0, 0.6479], ["Ge", "4i", 0.4793, 0, 0.8009]], "relaxed_in": "r²SCAN", "before_relaxation": {"source": "a calculated one from the Alexandria database", "space_group": "C2/m", "cell": {"a": 15.159, "b": 3.962, "c": 7.399, "beta": 113.94}, "sites": [["Sr", "4i", 0.1534, 0, 0.0695], ["Ni", "4i", 0.0345, 0, 0.3729], ["Ni", "4i", 0.3167, 0, 0.5586], ["Ni", "4i", 0.4145, 0, 0.3573], ["Ge", "4i", 0.1818, 0, 0.6492], ["Ge", "4i", 0.4796, 0, 0.804]]}}, "notes_on_the_results": {"notes": ["Another structure of this formula, one from the Materials Project in space group P6_3/mmc, lies 48 meV per atom below the crystal. That structure has a formation energy of −0.455 eV per atom and 16.6 Å³ per atom, and is listed with 12 atoms in its primitive cell. On its own mesh of k-points, that structure's gap is zero in r²SCAN. The Materials Project or the COD lists a sample in that space group.", "No lower state came from starting with parallel or opposed spins."]}, "run_times": {"relaxation_and_ground_state": ["The learned potential PET-OMat, first guess at the structure, which DFT may not use (12 atoms): 8 s on 4 vCPUs (Intel Xeon).", "r²SCAN single point, 2 runs (12 atoms): 29 s (160 k-points, light settings) and 35 s (48 k-points, spin-polarised) on 4 vCPUs (Intel Xeon).", "r²SCAN single point, 10 runs (12 atoms): from 14 s to 24 s (both of those: 160 k-points, spin-polarised, light settings) on 16 vCPUs (Intel Xeon), summing to 3.0 min.", "r²SCAN relaxation, 2 runs (12 atoms): 16 s (200 k-points, 6 steps) and 17 s (480 k-points, 4 steps) on 16 vCPUs.", "r²SCAN single point with band energies (12 atoms, 240 k-points, bands at 325 k-points): 22 s on 16 vCPUs (Intel Xeon).", "Together these used 68 vCPU-minutes."]}}